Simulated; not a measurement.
{"property": "core-level binding energies and their shifts (XPS)", "surface": "β-Si₃N₄(0001) with 6.0 NH₂ and 6.0 NH per nm²", "species": "What this step leaves on the surface.", "step": "First ligand exchange, on β-Si₃N₄(0001) with 6.0 NH₂ and 6.0 NH per nm²: NiCp₂ binds at N–H and loses Cp as CpH", "equation": "N–H* + NiCp₂ → N–Ni(C₅H₅)* + CpH", "notation": "A star marks what is bound to the surface. Cp is cyclopentadienyl.", "molecules": ["NiCp₂, bis(cyclopentadienyl)nickel", "CpH, cyclopentadiene"], "structure_from": "r²SCAN+rVV10 in our DFT code relaxed it, after a search with a learned potential. In that functional the step's energy is +0.56 eV, where a negative one is downhill. That doesn't show that the step occurs, and the product may have lower forms.", "series": ["Core levels after a step on several surfaces: NiCp₂ binds at X–H and loses Cp as CpH, changing the surface", "Core levels after a step on β-Si₃N₄(0001) with 6.0 NH₂ and 6.0 NH per nm²: M(C₅H₅)₂ binds at N–H and loses Cp as CpH, changing the central atom M", "Core levels after a step on β-Si₃N₄(0001) with 6.0 NH₂ and 6.0 NH per nm²: NiL₂ binds at N–H and loses L as HL, changing the ligand L"], "slab": "The slab was cut from the bulk crystal, with five atomic planes. Its lowest layers are held at the bulk's places, and their cut bonds are capped with H. Its top was annealed with the learned potential PET-MAD-S 1.6, and r²SCAN+rVV10 then chose among several forms. Here its cell has 45 Si, 69 N, 49 H, Ni and 5 C in all, on 1.50 nm², which makes 0.67 of the added species per nm². The crystal's own narrow channels run straight through the slab, to its held back.", "definition": "A binding energy is the energy that takes one electron out of that atom's core shell, with the other electrons relaxed and the nuclei held, as in the main line of an X-ray photoelectron spectrum (XPS). It counts from the clean face's vacuum level, with the substrate's own lines held where they are on the clean face, as spectra are aligned in practice. A measured spectrum counts from the sample's Fermi level, and so lies several eV lower, so it's the distances between the lines here, the substrate's included, that compare with one. A shift is this line less the other, so that a positive one is a higher binding energy. Its initial-state part is the change in the depth of the shell's Kohn–Sham level without a hole, and its final-state part is the rest, which is negative where the hole is better screened. Satellites, multiplets and vibrations are left out.", "method": "Plane-wave PAW DFT in VASP 6.6.1, in r²SCAN, HSE06 and PBEsol, all on that one structure, with a cutoff of 450 eV, real-space projectors, Gaussian smearing of 0.05 eV, the Γ point, and the Coulomb kernel cut off across the vacuum. The PAW files are Si_GW, N_GW, H, Ni and C. Each energy is the difference of two self-consistent total energies, with and without the hole (ΔSCF). The hole is spherical and has no spin, and the rest of the core is frozen. The runs have no spin. The electron leaves the slab. Our own classical correction turns the thin slab, with a hole in every cell, into a thick solid with one hole. It treats the hole as a charge in a layered dielectric (after Komsa and Pasquarello, Phys. Rev. Lett. 110, 095505, 2013), whose permittivity is the slab's own answer to a field in r²SCAN. With a hole the bands' fillings are held, with few or no empty bands, so VASP's warnings of too few bands and of their order are expected. The energy is minimised until a step gains under 3 meV, or for at most 16 steps (twice, if those still gain over 30), in PBEsol from the ground state's orbitals, and then in each other functional from the last one's. That aims at the state which grows out of the ground state, though where the hole pulls an empty level down, electrons can drift into it. Charges are Bader's, from critic2, and count the hole's own. They're only a rough guide to a shift, since a hole makes its atom's basin swell, and the border between two atoms of one element moves easily. So a species' gain of Bader electrons overstates what the hole draws from the slab, most of all where its atom is bonded to the surface. A bond here is a distance within about 0.4 Å of the sum of two covalent radii.", "scale": "The calculation gives only differences, so each functional is made to match one measured line of each element, which no shift depends on: Ni 2p3/2 at 852.8 eV from the Fermi level in NiAl (as given by Hsu et al., 1988), with HSE06 made to match r²SCAN on Ni(CO)4 gas instead; C 1s at 290.84 eV in CH4 gas (as given by Wang and Chong, 2025); N 1s at 405.52 eV in NH3 gas (as given by Jana and Herbert, 2023); Si 2p3/2 at 107.1 eV in SiH4 gas (our estimate from the 107.3 eV that Ozaki et al., 2016 give for Si 2p, which we take for the doublet's centre). ", "known_errors": "Our lab check was on OH, water and small molecules on oxides, half of them on TiO₂. r²SCAN missed 14 measured shifts between two lines of one element in one sample by 0.30 eV on average, or 11% of their mean size (HSE06 by 0.31 eV and PBEsol by 0.29 eV), and by 1.1 at most, and had the right sign in 14 of the 14 of 0.2 eV or more. It missed 4 distances between lines of unlike elements by 0.34 eV on average, or 0.16% (HSE06 by 0.26 eV and PBEsol by 0.53 eV), and by 0.5 at most. That met our own marks. It had no case like this one, with such a species on this sort of substrate, so these values' errors may be larger. A transition metal's own line in a compound is less sure: r²SCAN missed 6 measured shifts of Ti, Cr, Fe and Co between gases by 0.45 eV on average, or 18% (HSE06 by 0.30 eV). The scale of Ni is set in a metallic crystal, and carries over to other materials less well. On such scales r²SCAN's binding energies of gases were off from measurements by -0.1 to +0.1 eV for Sn, -1.2 to -0.3 eV for Ti, -1.1 to -0.3 eV for Cr, +0.3 to +0.4 eV for Fe and +0.2 to +0.9 eV for Co (at most 0.3%), and no other element was tested. A distance between such a line and another element's has that error too, and shifts between like compounds should be surer. On the molecules by which we chose the PAW files, r²SCAN's shifts differed on average from those of all-electron PySCF, whose whole core relaxes, by 0.08 eV for Ni (8%; 3 molecules; 0.23 eV in the final-state part alone), 0.05 eV for C (1%; 10 molecules; 0.03 eV in the final-state part alone), 0.04 eV for N (1%; 8 molecules; 0.02 eV in the final-state part alone) and 0.18 eV for Si (7%; 6 molecules; 0.11 eV in the final-state part alone). In tests on a few insulators and semiconductors, a line moved by 0.03 eV on average and 0.16 at most with the holes twice as far apart, at the same coverage (21 holes, in PBEsol); by 0.03 eV on average and 0.10 at most with a thicker slab (9 holes, in PBEsol); by 0.01 eV on average and 0.08 at most with a finer k-mesh (15 holes, in PBEsol); by 0.03 eV on average and 0.13 at most with a cutoff of 600 eV and exact projectors (9 holes, in r²SCAN). Between our thin slabs of one compound, the distance of the substrate's own lines from each other varies by up to about 0.4 eV (0.7 in SrTiO₃). No shift of a surface species from a free molecule was checked against measurements, and such a one also has the error of the face's vacuum level. The lines are for this coverage, and include the field of the species in the other cells. In three PBEsol tests outside metals, a quarter of the coverage moved a line by 0.14 to 0.37 eV, or 14 to 27% of the species' change to the vacuum level. A line also depends on its structure: bonds 0.02 Å shorter moved one molecule's Hf 4f by 0.22 eV.", "substrate": {"about": "Its own lines are of a hole on one atom near the clean slab's middle, which is only 4 Å under its outermost atoms, moved by their initial-state shifts to the mean of that element's atoms there.", "binding_energy_eV": {"Si 2p3/2": {"r²SCAN": 104.67, "HSE06": 104.68, "PBEsol": 104.55}, "N 1s": {"r²SCAN": 400.42, "HSE06": 400.44, "PBEsol": 400.55}}, "standard_deviation_of_those_atoms'_levels_in_r²SCAN_eV": {"Si": 0.05, "N": 0.1}, "electronic_permittivity_in_the_slab's_middle_in_r²SCAN": 4.1, "change_of_the_vacuum_level_from_the_clean_face's_in_r²SCAN_eV": 0.87}, "lines": [{"line": "Ni 2p3/2", "atom": "Ni1", "which_is": "Ni in C5H5Ni, bonded to 2 C, and to 3 N of the surface", "atoms_like_it_with_itself": 1, "bond_lengths_ang": {"C": [2.09, 2.31], "surface N": [1.88, 1.92, 1.95]}, "height_over_the_clean_face's_outermost_heavy_atom_ang": 0.1, "rerun": "So r²SCAN and HSE06 were run again from r²SCAN's own ground state, which stops sooner, with less of that transfer, and those are the values here. Where a transfer is real, the first value may be the better one. PBEsol's correction for the images takes the new dipole too. At first r²SCAN gave 857.02 eV.", "doubt": "Its energy was slow to settle, probably as electrons drifted into a level that the hole pulls down. So every functional's value may include some or all of that transfer, and a measured line may be split, or lie higher. The functionals differ by over 1 eV, which is far more than usual.", "binding_energy_eV": {"r²SCAN": 857.13, "HSE06": 858.11, "PBEsol": 856.84}, "shifts": [{"from": "free Ni(CO)4's Ni bonded to 4 C", "eV": {"r²SCAN": -4.69, "HSE06": -3.71, "PBEsol": -4.94}, "initial-state_part_in_r²SCAN_eV": -4.04, "final-state_part_in_r²SCAN_eV": -0.65}], "in_r²SCAN": {"bader_charge_without_and_with_the_hole_e": [0.77, 0.84], "species'_gain_of_bader_electrons_with_the_hole": 0.5, "correction_for_the_hole's_images_already_included_eV": 2.2}}, {"line": "C 1s", "atom": "C2", "which_is": "C in C5H5Ni, bonded to H, 2 C and Ni", "atoms_like_it_with_itself": 2, "bond_lengths_ang": {"H": [1.08], "C": [1.44, 1.45], "Ni": [2.09]}, "height_over_the_clean_face's_outermost_heavy_atom_ang": 1.9, "binding_energy_eV": {"r²SCAN": 287.43, "HSE06": 287.47, "PBEsol": 287.56}, "shifts": [{"from": "free CH4's C bonded to 4 H", "eV": {"r²SCAN": -3.41, "HSE06": -3.37, "PBEsol": -3.28}, "initial-state_part_in_r²SCAN_eV": -0.71, "final-state_part_in_r²SCAN_eV": -2.7}], "in_r²SCAN": {"bader_charge_without_and_with_the_hole_e": [-0.19, -1.22], "species'_gain_of_bader_electrons_with_the_hole": 0.28, "correction_for_the_hole's_images_already_included_eV": 2.32}}, {"line": "C 1s", "atom": "C3", "which_is": "C in C5H5Ni, bonded to H and 2 C", "atoms_like_it_with_itself": 3, "bond_lengths_ang": {"H": [1.08], "C": [1.39, 1.44]}, "height_over_the_clean_face's_outermost_heavy_atom_ang": 2.3, "binding_energy_eV": {"r²SCAN": 287.09, "HSE06": 287.2, "PBEsol": 287.18}, "shifts": [{"from": "free CH4's C bonded to 4 H", "eV": {"r²SCAN": -3.75, "HSE06": -3.64, "PBEsol": -3.66}, "initial-state_part_in_r²SCAN_eV": -0.98, "final-state_part_in_r²SCAN_eV": -2.77}], "in_r²SCAN": {"bader_charge_without_and_with_the_hole_e": [-0.14, -1.25], "species'_gain_of_bader_electrons_with_the_hole": 0.25, "range_of_the_like_atoms'_initial-state_shifts_from_this_one_eV": [-0.1, 0.13], "correction_for_the_hole's_images_already_included_eV": 2.37}}, {"line": "N 1s", "atom": "N4", "which_is": "surface N bonded to 2 H and Si, and to Ni of the species", "atoms_like_it_with_itself": 2, "bond_lengths_ang": {"H": [1.02, 1.03], "Si": [1.78], "species Ni": [1.88]}, "height_over_the_clean_face's_outermost_heavy_atom_ang": -0.1, "binding_energy_eV": {"r²SCAN": 402.61, "HSE06": 402.63, "PBEsol": 402.64}, "shifts": [{"from": "the substrate's own line", "eV": {"r²SCAN": 2.19, "HSE06": 2.2, "PBEsol": 2.09}, "initial-state_part_in_r²SCAN_eV": 1.71, "final-state_part_in_r²SCAN_eV": 0.48}], "in_r²SCAN": {"bader_charge_without_and_with_the_hole_e": [-1.52, -1.42], "correction_for_the_hole's_images_already_included_eV": 2.14}}, {"line": "N 1s", "atom": "N5", "which_is": "surface N bonded to 2 Si, and to Ni of the species", "atoms_like_it_with_itself": 1, "bond_lengths_ang": {"Si": [1.67, 1.68], "species Ni": [1.92]}, "height_over_the_clean_face's_outermost_heavy_atom_ang": -1.5, "binding_energy_eV": {"r²SCAN": 399.47, "HSE06": 399.52, "PBEsol": 399.71}, "shifts": [{"from": "the substrate's own line", "eV": {"r²SCAN": -0.95, "HSE06": -0.92, "PBEsol": -0.84}, "initial-state_part_in_r²SCAN_eV": -0.63, "final-state_part_in_r²SCAN_eV": -0.32}], "in_r²SCAN": {"bader_charge_without_and_with_the_hole_e": [-2.06, -1.61], "correction_for_the_hole's_images_already_included_eV": 2.05}}], "agreement_of_the_functionals": {"shifts_whose_sign_they_agree_on": 5, "shifts_whose_sign_they_disagree_on": 0, "their_mean_span": "0.34 eV, or 11% of the shifts' mean size"}, "clean_face's_top_atoms'_binding_energies_in_r²SCAN_eV": ["N bonded to 2 H and Si, 0.0 Å deep: 402.16", "N bonded to H and 2 Si, 1.5 Å deep: 400.95", "N bonded to 3 Si, 1.2 Å deep: 400.59", "N bonded to 3 Si, 2.9 Å deep: 400.64"], "structure": {"about": "In Å, with z along the outward normal. The atoms with lines are numbered, and the rest of the species and the slab's nearest atoms follow.", "cell_ang": [[13.158, 0.0, 0.0], [-6.579, 11.395, 0.0], [0.0, 0.0, 22.0]], "atoms": ["Ni1 0.00 0.00 0.00", "C2 0.91 0.60 1.78", "C3 2.14 -0.07 2.13", "N4 1.02 -1.57 -0.20", "N5 -0.95 -0.42 -1.61", "C 0.40 -1.37 2.86", "C -0.16 -0.23 2.29", "C 1.82 -1.26 2.76", "H -0.15 -2.19 3.30", "H -1.21 0.04 2.33", "H 0.86 1.68 1.67", "H 3.14 0.31 1.96", "H 2.52 -1.99 3.13", "H 0.34 -2.32 -0.31", "H 1.51 -1.72 0.68", "Si -1.70 1.07 -1.63", "Si -0.52 -1.29 -2.98", "Si 2.12 -1.55 -1.60", "N -0.99 1.68 -0.12", "H 2.70 1.38 0.03", "H -0.29 2.41 -0.23", "H -1.62 1.88 0.66", "H 3.07 2.86 0.69", "H -2.71 -1.35 0.27", "N -3.39 0.92 -1.43", "N -1.22 1.97 -3.04", "N 3.18 -2.89 -1.40", "N -1.21 -2.89 -2.94", "N 1.20 -1.51 -3.04", "N -0.98 -0.47 -4.47", "N 3.12 -0.17 -1.62", "H 0.29 -4.30 -0.80", "N 3.09 2.30 -0.15", "H 3.86 -0.19 -0.92", "H 4.74 -1.95 0.69", "Si -4.05 -0.68 -1.52", "N 0.83 -4.32 -1.65"]}, "run_times": ["the ground state of a slab in VASP, in PBEsol and then r²SCAN and then HSE06, with its answer to a field (169 atoms): 1,326 s on 16 vCPUs (Intel Xeon).", "a core hole of a slab in VASP, in PBEsol and then r²SCAN and then HSE06, 5 runs (169 atoms): 914 to 1,449 s each on 16 vCPUs (AMD EPYC, Intel Xeon).", "a core hole of a slab in VASP, in r²SCAN and then HSE06 (169 atoms): 1,047 s on 16 vCPUs (AMD EPYC)."]}